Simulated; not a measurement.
{"formula": "Ba2Ga7Al", "space_group": "P-4m2", "property": "relaxed structure and formation energy", "method": {"name": "r²SCAN", "program": "dft", "known_error": "On alloys and other crystals with few anions or none in our tests, it missed measured formation enthalpies by 0.05 eV per atom and volumes by 1.5% on average. Its competing phases and elements may have used any of our builds. Put on one zero, their energies agreed within 0.13 meV per atom in nine of ten, but about one magnetic run in fifty ended in another state."}, "notes": ["A learned potential took the relaxation's first steps, and DFT finished it. No distortion of lower symmetry was looked for, except any that an order of spins or orbitals brings, so the crystal may be unstable against one.", "The hull is built from a list of measured and predicted phases of these elements, in the same method. Most of those were relaxed by a learned potential and then loosely by DFT, which in a few left the potential's cell as it was.", "The states at the Fermi level are averaged over about 0.1 eV.", "A label such as Ga1 counts that element's sites, in the structure's order.", "The formation energy is relative to bcc Ba, α-Ga and fcc Al.", "Our list of phases has no other structure of this formula, so none was compared."], "values": {"formation_energy_eV_per_atom": -0.487, "energy_above_hull_meV_per_atom": 4, "cohesive_energy_eV_per_atom": 3.24, "band_gap_eV": 0.0, "states_at_fermi_level_per_eV_per_atom": 0.23, "unenhanced_sommerfeld_coefficient_mJ_per_K2_per_mol_of_atoms": 0.54, "density_g_per_cm3": 5.86, "volume_Å3_per_atom": 22.37, "magnetic_order": "none", "dimensions_of_bonding": 3, "is_polar": false, "nearest_neighbours_Å": {"Ga–Ga": 2.61, "Ga–Al": 2.68, "Ba–Ga": 3.46}, "neighbours": {"Ba": "14 Ga at 3.46 to 3.56 Å and 2 Al at 3.56 Å", "Ga1 and Ga2": "8 Ga (4 at 2.67 and 4 at 3.21 Å) and 4 Ba at 3.52 Å [distorted cuboctahedron]", "Ga3": "4 Ga at 2.68 Å, 4 Al at 3.21 Å and 4 Ba at 3.56 Å [distorted cuboctahedron]", "Ga4": "3 Ga (1 at 2.61 and 2 at 2.68 Å), 2 Al at 2.68 Å and 4 Ba at 3.47 Å", "Ga5": "5 Ga (1 at 2.61 and 4 at 2.67 Å) and 4 Ba at 3.46 Å", "Al": "8 Ga (4 at 2.68 and 4 at 3.21 Å) and 4 Ba at 3.56 Å [distorted cuboctahedron]"}, "lowest_mixture_of_other_formulas": [{"formula": "BaGa4", "space_group": "I4/mmm", "share_of_atoms": 0.75, "formation_energy_eV_per_atom": -0.509, "structure_is_from": "the Materials Project"}, {"formula": "BaGa2Al2", "space_group": "I4/mmm", "share_of_atoms": 0.25, "formation_energy_eV_per_atom": -0.438, "structure_is_from": "the Materials Project"}], "energy_above_that_mixture_meV_per_atom": 4}, "structure": {"cell": {"a": 4.537, "c": 10.867}, "sites": [["Ba", "2g", 0, 0.5, 0.2476], ["Ga", "1a", 0, 0, 0], ["Ga", "1b", 0.5, 0.5, 0], ["Ga", "1c", 0.5, 0.5, 0.5], ["Ga", "2g", 0, 0.5, 0.6307], ["Ga", "2g", 0, 0.5, 0.8712], ["Al", "1d", 0, 0, 0.5]], "relaxed_in": "r²SCAN", "before_relaxation": {"source": "a calculated one from the Alexandria database", "space_group": "P-4m2", "cell": {"a": 4.569, "c": 11.056}, "sites": [["Ba", "2g", 0, 0.5, 0.2479], ["Ga", "1a", 0, 0, 0], ["Ga", "1b", 0.5, 0.5, 0], ["Ga", "1c", 0.5, 0.5, 0.5], ["Ga", "2g", 0, 0.5, 0.6303], ["Ga", "2g", 0, 0.5, 0.8711], ["Al", "1d", 0, 0, 0.5]]}}, "notes_on_the_results": {"notes": ["The relaxed crystal is itself among the listed phases, one from Alexandria.", "No moments survive from a start with parallel spins.", "Its electrons could fill whole bands, but these overlap the next by at least 0.89 eV."]}, "run_times": {"relaxation_and_ground_state": ["The learned potential PET-MAD, first guess at the structure, which DFT may not use (10 atoms): 12 s on 4 vCPUs (Intel Xeon).", "r²SCAN single point, 4 runs (10 atoms): from 5 s (144 k-points, light settings) to 20 s (384 k-points) on 4 vCPUs (AMD EPYC), summing to 63 s.", "r²SCAN relaxation (10 atoms, 192 k-points, 5 steps): 10 s on 16 vCPUs (AMD EPYC).", "r²SCAN single point with band energies, 2 runs (10 atoms, 196 k-points): 13 s (bands at 121 k-points) and 18 s (bands at 335 k-points) on 16 vCPUs (AMD EPYC).", "r²SCAN single point with band energies, 2 runs (10 atoms, 196 k-points): 27 s (bands at 37 k-points) and 35 s (bands at 54 k-points) on 4 vCPUs (AMD EPYC).", "Together these used 20 vCPU-minutes."]}}